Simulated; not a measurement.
{"formula": "SmGd3Al4O12", "space_group": "Pm", "property": "Mössbauer parameters", "of": {"nucleus": "155Gd"}, "method": {"name": "r²SCAN", "program": "our DFT code", "known_error": "In our tests its isomer shifts missed 17 measured ones by 0.02 mm/s on average, of a range of 0.7."}, "notes": ["The parameters are for atoms at rest. Velocities are for the γ ray of 86.5 keV. The coupling is eQVzz, for the ground level's tabulated quadrupole moment Q of +1270 mb (Stone, IAEA, INDC(NDS)-0833, 2021). A site's number counts its element's sites in the structure's order.", "Spin–orbit coupling is left out, which can move the gradients at and beside Gd. In our tests it moved some heavy elements' by next to nothing, and Bi's in Bi₂Se₃ by over half.", "The gradients are those of the magnetic state, whose order, uneven filling of the orbitals or slight distortion can give a site a gradient or an asymmetry that the structure's symmetry forbids.", "The remaining notes are on the crystal's structure and ground state.", "Sm is calculated as trivalent, with its 4f electrons held in the core, so their moment and levels are left out. Its PAW file is pslibrary's, regenerated with an added f projector that was set by agreement with VASP.", "Sm's empty 4f level may really lie below the conduction band, and narrow the gap.", "The gap in r²SCAN is usually too narrow, unless a real 4f level lies inside it.", "r²SCAN can choose the wrong magnetic order, or give one to a crystal that really has none."], "caution": "The crystal's structure or ground state is in some doubt; see the notes after the results.", "values": {"sites": {"Gd1": {"isomer_shift_mm_per_s": 0.56, "quadrupole_coupling_mm_per_s": -6.0, "Vzz_1e21_V_per_m2": -13.6, "asymmetry": 0.39, "Vzz_axis": "at 45° to its shortest bond (to O)"}, "Gd2": {"isomer_shift_mm_per_s": 0.56, "quadrupole_coupling_mm_per_s": -5.98, "Vzz_1e21_V_per_m2": -13.6, "asymmetry": 0.36, "Vzz_axis": "at 45° to its shortest bond (to O)"}, "Gd3": {"isomer_shift_mm_per_s": 0.56, "quadrupole_coupling_mm_per_s": -5.63, "Vzz_1e21_V_per_m2": -12.8, "asymmetry": 0.37, "Vzz_axis": "at 44° to its shortest bond (to O)"}}, "mean_isomer_shift_mm_per_s": 0.56}, "structure": {"cell": {"a": 5.256, "b": 7.452, "c": 5.304, "beta": 90.07}, "sites": [["Sm", "1a", -0.0009, 0, -0.0055], ["Gd", "1a", 0.4819, 0, 0.4968], ["Gd", "1b", 0.499, 0.5, 0.4212], ["Gd", "1b", 0.9821, 0.5, 0.9204], ["Al", "2c", 0.4905, 0.2505, 0.9589], ["Al", "2c", 0.991, 0.2506, 0.4586], ["O", "1a", 0.5602, 0, 0.9436], ["O", "1a", 0.9171, 0, 0.4475], ["O", "1b", 0.0643, 0.5, 0.4724], ["O", "1b", 0.4169, 0.5, 0.9748], ["O", "2c", 0.2087, 0.2131, 0.7413], ["O", "2c", 0.2744, 0.2108, 0.243], ["O", "2c", 0.708, 0.2895, 0.6754], ["O", "2c", 0.7743, 0.2891, 0.1748]], "relaxed_in": "r²SCAN", "starting_structure": "a calculated one from the Materials Project"}, "ground_state": {"method": "r²SCAN", "program": "our DFT code", "energy_above_hull_meV_per_atom": 1, "magnetic_order_without_the_4f_moments_of_Sm": "ferrimagnetic", "kind_of_order_is_decided_in_this_method": false}, "notes_on_the_results": {"notes": ["No hyperfine field is given, since in our tests at Eu and Gd its contact part was 3 to 8 times the whole measured field.", "The isomer shift is against a source in SmPd₃, from the density at the nucleus by a straight line that is fitted to the measured shifts of 17 sites. Thirteen of those sites are in closely related silicides, and none is in an oxide. In our tests on three metals, Vzz was 0.4 to 1.6 times the measured one. Any hyperfine field from the 4f moments of Sm is left out.", "The remaining notes are on the crystal's structure and ground state.", "The magnetic order is undecided, since the lowest states are too close to rank with confidence."]}, "run_times": {"this_property": ["Our DFT code, r²SCAN single point with electric field gradients (20 atoms, 192 k-points, spin-polarised): 34 s on 16 vCPUs (AMD EPYC)."]}}